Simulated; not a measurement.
{"formula": "Ca8GaAl2", "space_group": "C2/m", "property": "Bader charges", "method": {"name": "r²SCAN, with Bader's analysis of the density", "program": "our DFT code", "known_error": "In our tests on over 100 crystals, our DFT code's and VASP's mean charges of an element differed by 0.01 e in the median, and by about 0.3 e at most, in perchlorates, where our DFT code's match a calculation with all the electrons."}, "notes": ["Sites are numbered by element in the order of the structure's list, and are given only where an element's atoms differ by 0.05 e or more.", "A Bader charge is not an oxidation state: in a salt it's usually smaller, and in an alloy it also counts how the atoms share the space.", "Our own script averages the atoms' charges, and gives any maximum of the density on a bond between two like atoms of a non-metal or metalloid to those atoms."], "caution": "Some of these results are doubtful; see the notes after them.", "values": {"mean_charges_e": null}, "structure": {"cell": {"a": 18.707, "b": 5.385, "c": 7.418, "beta": 110.46}, "sites": [["Ca", "4i", 0.0979, 0, 0.4384], ["Ca", "4i", 0.1625, 0, 0.9528], ["Ca", "4i", 0.297, 0, 0.7033], ["Ca", "4i", 0.4762, 0, 0.2128], ["Ga", "2a", 0, 0, 0], ["Al", "4i", 0.3217, 0, 0.3055]], "relaxed_in": "r²SCAN", "starting_structure": "a calculated one from the Alexandria database"}, "ground_state": {"method": "r²SCAN", "program": "our DFT code", "energy_above_hull_meV_per_atom": 4, "magnetic_order": "ferromagnetic", "kind_of_order_is_decided_in_this_method": false}, "notes_on_the_results": {"notes": ["A run for this analysis departs from the ground state's: a moment differs by 0.78 μB. So one of the two isn't converged, or they are in different states. For that reason its figures, which follow, don't count as the crystal's values.", "Bader charges, in e, as each element's mean: Ca +1.19, Ga −3.27 and Al −3.12.", "Where an element's atoms differ, their charges by site are: Ca1 +1.15, Ca2 +1.22, Ca3 +1.18 and Ca4 +1.21.", "The atoms' regions have mean volumes, in Å³, of: Ca 19.0, Ga 67.0 and Al 65.6.", "The remaining notes are on the crystal's structure and ground state.", "The magnetic order is undecided, since no order with opposed spins was tried. DFT often gives a metal weak moments that the real one lacks, so this one's may not be real."]}, "run_times": {"this_property": ["Our DFT code, r²SCAN single point with Bader charges, 2 runs (11 atoms, 243 k-points, spin-polarised): 65 s to 2.1 min each on 16 vCPUs (AMD EPYC)."]}}